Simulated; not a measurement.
{"formula": "Ti5Ge3", "space_group": "P6_3/mcm", "property": "relaxed structure and ground state", "method": {"name": "r²SCANh", "program": "dft", "in_general": "The crystal is relaxed with density functional theory in a plane-wave PAW code, using r²SCANh, a hybrid of r²SCAN with a tenth of exact exchange, with spin. DFT starts from a learned potential's guess (PET-MAD or PET-OMat) where that lies near the starting structure, and from the starting structure too where the guess goes far. A few collinear magnetic orders are tried wherever a moment survives, and the relaxation keeps the starting symmetry unless such an order lowers it. All this is at 0 K, for perfectly ordered crystals, without zero-point energy, spin–orbit coupling, a Hubbard U or long-range dispersion forces. Here r²SCAN relaxes each crystal first and searches its magnetic orders. r²SCANh then relaxes it again on a coarser k-mesh, and its energy is corrected to the usual mesh by the change that r²SCAN shows between the two. That leaves an error of about 2 meV per atom in an insulator, and up to 20 in a metal. Where both functionals give a crystal no moments and a gap of over 0.15 eV, and r²SCAN shows that the coarser mesh displaces its structure, that is corrected in the same way."}, "notes": ["r²SCANh began from r²SCAN's result, and ran on a coarser k-mesh. Its energy is corrected to the usual mesh by the change that r²SCAN shows between the two, which in a metal leaves it uncertain by 5 to 20 meV per atom."], "values": {"volume_Å3_per_atom": 15.87, "density_g_per_cm3": 5.98, "formation_energy_eV_per_atom": -0.758, "band_gap_eV": 0.0, "magnetic_order": "none"}, "structure": {"cell": {"a": 7.524, "c": 5.181}, "sites": [["Ti", "4d", "1/3", "2/3", 0], ["Ti", "6g", 0.2512, 0, 0.25], ["Ge", "6g", 0.6104, 0, 0.25]], "relaxed_in": "r²SCANh", "starting_structure": "a measured one from the Crystallography Open Database", "before_relaxation": {"space_group": "P6_3/mcm", "cell": {"a": 7.537, "c": 5.223}, "sites": [["Ti", "4d", "1/3", "2/3", 0], ["Ti", "6g", 0.23, 0, 0.25], ["Ge", "6g", 0.6, 0, 0.25]]}}, "measured": ["Measured at an unlisted temperature: a = 7.537 Å and c = 5.223 Å (Journal of Metals 3, 772, 1951; COD 1539020). The relaxed volume is 1.1% smaller. In the measured cell, the relaxed fractional coordinates put every atom within 0.16 Å of its measured place."], "notes_on_the_results": {"notes": ["Relaxed Ti₅Ge₃: space group P6_3/mcm, 16 atoms in the primitive cell, 15.87 Å³ per atom, 5.98 g/cm³", "Neighbours: Ti1 has 8 Ti (2 at 2.59 and 6 at 3.15 Å) and 6 Ge at 2.66 Å. Ti2 has 5 Ge (2 at 2.57, 1 at 2.70 and 2 at 2.79 Å) and 10 Ti (4 at 3.15, 4 at 3.21 and 2 at 3.27 Å). Ge has 9 Ti at 2.57 to 2.79 Å and 2 Ge at 3.08 Å.", "Formation energy: −0.758 eV per atom, from ω-Ti (space group P6/mmm, ferrimagnetic in the lowest state that our search found in r²SCANh, unlike the real metal; r²SCANh puts this form 41 meV per atom lower than hcp Ti) and Ge (space group Fd-3m).", "Magnetism: no moments. No lower state with moments came from a search in r²SCAN, or from a start with high spins in r²SCANh.", "r²SCAN had relaxed the crystal to 16.02 Å³ per atom.", "Band gap (r²SCANh): none, so it is a metal."]}, "run_times": {"this_calculation": ["r²SCAN single point, 12 runs (16 atoms): from 6 s (80 k-points) to 38 s (175 k-points, spin-polarised, light settings) on 4 vCPUs (AMD EPYC), summing to 3.8 min.", "r²SCAN single point, 3 runs (spin-polarised, light settings): from 9 s (16 atoms, 175 k-points) to 50 s (32 atoms, 100 k-points) on 16 vCPUs (AMD EPYC), summing to 96 s.", "r²SCAN relaxation (16 atoms, 175 k-points, 5 steps): 8 s on 16 vCPUs (AMD EPYC).", "r²SCANh single point (16 atoms, 80 k-points): 58 s on 16 vCPUs (AMD EPYC).", "r²SCANh single point, 2 runs (16 atoms, 80 k-points, spin-polarised): 1.7 to 3.5 min each on 32 vCPUs (AMD EPYC).", "r²SCANh relaxation (16 atoms, 80 k-points, 4 steps): 6.4 min on 16 vCPUs (Intel Xeon).", "Together these used 5.5 vCPU-hours."]}}